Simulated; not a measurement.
{"formula": "Ni2PtGe", "space_group": "I4/mcm", "property": "orbital make-up of the electronic states", "method": {"name": "r²SCAN, with Löwdin's projections of the states", "program": "our DFT code", "known_error": "In our tests on 61 crystals, our DFT code and VASP agreed within 0.05 eV on a centre and 1 point on a share nine times in ten, but another choice of orbitals often changes a share by 10 to 60% of itself, and typically moves a centre by 0.1 eV, or by 0.3 for an early metal's d and 0.7 for a metal's p."}, "notes": ["Our DFT code projects the states on free atoms' orbitals, made orthogonal by Löwdin's method, and our own script averages over energy, so counts and shares are approximate.", "A shell's centre is the mean energy of the middle 80% of its filled states, over all its element's atoms, and its marks are the means around their 10% and 90% points. Its count includes its share of the bonds, so a formally empty shell has one too.", "Energies are from the Fermi level, and states are counted down to −12 eV, or −17 for Ge 4s and Ge 4p. A shell may have gaps between its marks, so its centre is a mean and needn't be a level. Weight in a distant band can pull a mark far out, and the centre too.", "Densities of states are of both spins, and are converged to about 5%, except beside narrow peaks and in dips. Those at the Fermi level are averaged over about 0.1 eV, so beside a steep edge they take in its tail.", "The rest of the states lies in shells that aren't named, such as most elements' outer s, or in no orbital, as between the atoms. Most metals' empty p shells aren't projected on, so their neighbours' counts and shares take in part of that weight.", "These states are calculated without spin–orbit coupling, which would split Pt 5d."], "structure": {"cell": {"a": 5.203, "c": 7.424}, "sites": [["Ni", "8h", 0.2087, 0.7087, 0], ["Pt", "4a", 0, 0, 0.25], ["Ge", "4b", 0, 0.5, 0.25]], "relaxed_in": "r²SCAN", "starting_structure": "a calculated one, made by putting other elements into a structure from the Materials Project or the Crystallography Open Database and relaxing it with the learned potential PET-OMat"}, "values": {"filled_shells": {"Ni 3d": {"electrons_per_atom": 8.9, "centre_eV": -1.79, "lower_mark_eV": -3.9, "upper_mark_eV": -0.6}, "Pt 5d": {"electrons_per_atom": 9.0, "centre_eV": -4.08, "lower_mark_eV": -6.2, "upper_mark_eV": -1.3}, "Ge 4s": {"electrons_per_atom": 1.5, "centre_eV": -9.8, "lower_mark_eV": -11.8, "upper_mark_eV": -2.6}, "Ge 4p": {"electrons_per_atom": 2.9, "centre_eV": -5.18, "lower_mark_eV": -7.5, "upper_mark_eV": -2.2}}, "states_at_the_fermi_level_per_eV_per_atom": 0.36, "mean_states_per_eV_per_atom_in_ranges_from_the_fermi_level": {"−1.5 to 0 eV": 1.56, "−0.3 to 0 eV": 0.66, "0 to 0.3 eV": 0.32, "0 to 1.5 eV": 0.44}, "shares_at_the_fermi_level_percent": {"Ni 3d": 70, "Pt 5d": 19, "Ge 4p": 6, "Ge 4s": 1, "the rest": 4}, "states_at_the_fermi_level_per_eV_per_atom_of_its_element": {"Ni 3d": 0.5, "Pt 5d": 0.27, "Ge 4s": 0.015, "Ge 4p": 0.092}}, "ground_state": {"method": "r²SCAN", "program": "our DFT code", "energy_above_hull_meV_per_atom": 9, "magnetic_order": "none"}, "notes_on_the_results": {"notes": ["Within 1.5 eV of the Fermi level the density of states, per eV and atom and averaged over about 0.1 eV, is highest (2.65) at −1.40 eV. It stays above half of that from −2.48 to −0.63 eV, which reaches beyond those 1.5 eV. Within 1.5 eV of the Fermi level it is lowest (0.30) at +0.10 eV."]}, "run_times": {"this_property": ["Our DFT code, r²SCAN single point with density of states (8 atoms, 10×10×10 k-mesh, 18×18×18 k-mesh for the density of states): 28 s on 16 vCPUs (AMD EPYC)."]}}